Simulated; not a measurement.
{"formula": "GaN", "space_group": "F-43m", "property": "the optical frequencies, with the atoms that move in each", "method": {"name": "lattice dynamics at Γ, starting from the crystal as relaxed in HSE06", "program": "our DFT code", "run_in": "HSE06", "as_run": ["Our DFT code calculated the vibrations at Γ by perturbation theory in HSE06, for the relaxed crystal."], "in_general": "The harmonic frequencies at the zone centre of the primitive cell are calculated in the ground state's own method and magnetic order, for a metal or an insulator. They leave out the longitudinal shift, anharmonicity and the rest of the zone, so they can't show that a crystal is stable. Against 15 or more crystals' measurements, r²SCAN's and HSE06's highest frequency was typically 2 or 3% off, more if soft. Our DFT code gives the force constants, or VASP the forces on displaced atoms, from which our own scripts take them. The scripts impose the crystal's symmetry and the acoustic sum rule, and find the modes."}, "notes": ["Our DFT code calculated the vibrations at Γ by perturbation theory in HSE06, for the relaxed crystal."], "structure": {"cell": {"a": 4.498}, "sites": [["Ga", "4a", 0, 0, 0], ["N", "4c", 0.25, 0.25, 0.25]], "relaxed_in": "HSE06", "starting_structure": "a calculated one from the Open Quantum Materials Database"}, "values": {"lowest_optical_vibration_at_Γ_in_cm⁻¹": 550, "highest_vibration_at_Γ_without_the_longitudinal_shift_in_cm⁻¹": 550}, "notes_on_the_results": {"notes": ["Optical vibrations at Γ in cm⁻¹: 550 (×3). Its kinetic energy is 83% N and 17% Ga. In a polar crystal these are the transverse frequencies.", "Each element's frequency in cm⁻¹, if one of its atoms moved in every primitive cell, all in step, with the other atoms held, as a root mean square over sites and directions: Ga 225 and N 502. That leaves out the forces between an atom and its own copies, the nearest 3.2 Å away, so an atom that moved alone could be far faster. The root mean square of all the frequencies at Γ, with the three acoustic ones as zero, is 389 cm⁻¹."]}, "run_times": {"this_calculation": ["Our DFT code, HSE06 DFPT Γ-point phonons with their ground state (2 atoms, 9×9×9 k-mesh): 39 s on 16 vCPUs (AMD EPYC)."]}}